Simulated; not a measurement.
{"formula": "MnZr2S4", "space_group": "C2/m", "property": "magnetic moments under pressure", "method": {"name": "r²SCAN, from cells of slightly less and more volume with the shape and atoms relaxed, at 0 K", "program": "dft", "known_error": "In our tests of r²SCAN on three strongly magnetic metals, the net moment's fall with pressure was within 12% of the measured one in two of them, but three times too small in YFe₂, and in 29 crystals whose d ln m/d ln V was 1 or more, another meta-GGA found no magnetic order in half, and typically differed by a factor of two in the rest."}, "notes": ["The remaining notes are on the crystal's structure and ground state.", "Without a U, r²SCAN can turn an insulating sulfide or selenide with moments into a metal, as r²SCAN did GaV₄S₈ in our tests, though most such metals had no gap in HSE06 either.", "r²SCAN can give a metal moments that are too large, or that the real one lacks, and can choose the wrong order."], "caution": "The crystal's structure or ground state is in some doubt; see the notes after the results.", "values": {"log_moment_slope_with_log_volume": 0.59, "hydrostatic_bulk_modulus_GPa": 71.8}, "structure": {"cell": {"a": 13.669, "b": 3.607, "c": 6.259, "beta": 116.86}, "sites": [["Mn", "2a", 0, 0, 0], ["Zr", "4i", 0.2557, 0, 0.2466], ["S", "4i", 0.1202, 0, 0.7943], ["S", "4i", 0.375, 0, 0.7121]], "relaxed_in": "r²SCAN", "starting_structure": "a calculated one from the Alexandria database"}, "ground_state": {"method": "r²SCAN", "program": "dft", "energy_above_hull_meV_per_atom": 30, "magnetic_order": "antiferromagnetic"}, "notes_on_the_results": {"notes": ["With 2% less and more volume (steps of 0.02 in ln V), and the shape and atoms relaxed, in the same magnetic order, the pressure changes by +1.49 and −1.38 GPa, which is a bulk modulus of 71.8 GPa. Each 1% of volume changes a by 0.36%, b by 0.28% and c by 0.31%, and the angles too.", "The integral of the spin density's size, which is 0.72 μB per atom, changes by −1.19% when squeezed and by +1.18% when stretched, so d ln m/d ln V is 0.59.", "The remaining notes are on the crystal's structure and ground state.", "Learned potentials relaxed some other structures of this formula and put them higher, and DFT didn't calculate them, so one may still be lower."]}, "run_times": {"this_property": ["r²SCAN relaxation in a fixed cell, 7 runs (14 atoms, 400 k-points, spin-polarised): from 26 s (2 steps) to 49 s (5 steps) on 16 vCPUs (AMD EPYC), summing to 4.6 min."]}}